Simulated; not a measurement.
{"formula": "Ni3Sb", "space_group": "Fm-3m", "property": "phonon-limited electrical resistivity", "method": {"name": "An attempt at harmonic phonons and their coupling to the electrons by linear response in r²SCAN, without spin–orbit coupling", "program": "dft", "known_error": "In our tests, several metals that have been made had an imaginary phonon in PBEsol, and of the 48 that didn't, three had one in r²SCAN."}, "notes": ["The remaining notes are on the crystal's structure and ground state.", "A real form can lie above another if it is made at high pressure or temperature. DFT can also misrank two forms, as r²SCAN puts rutile above anatase, and hcp Co above bcc."], "caution": "The crystal's structure or ground state is in some doubt; see the notes after the results.", "values": {"resistivity_300K_microohm_cm": null}, "structure": {"cell": {"a": 5.865}, "sites": [["Ni", "4a", 0, 0, 0], ["Ni", "8c", 0.25, 0.25, 0.25], ["Sb", "4b", 0.5, 0.5, 0.5]], "relaxed_in": "r²SCAN", "starting_structure": "a calculated one from the Materials Project"}, "ground_state": {"method": "r²SCAN", "program": "dft", "energy_above_hull_meV_per_atom": 68, "magnetic_order": "none"}, "notes_on_the_results": {"notes": ["No value is given. In r²SCAN it has an imaginary harmonic phonon, of 6.8i meV at q = (0.67, 0.67, 0) in the reciprocal axes of the cell that is given. The crystal may distort, or be held by its atoms' own motion, or the functional may be wrong. In that phonon, Ni has 79% of the atoms' mean square displacement and Sb 21%. Of the mean square motion between Ni and its nearest neighbours (Ni and Sb), 1% is along the bonds and the rest across them.", "The remaining notes are on the crystal's structure and ground state.", "Another structure of this formula, one built by analogy with a form of Pt₃Sb, in space group I4/mmm, lies 48 meV per atom below the crystal.", "Another structure of this formula, a measured one (COD 1537947) in space group Pmmn, lies 40 meV per atom below the crystal."]}, "run_times": {"this_property": ["r²SCAN single point (4 atoms, 6×6×6 k-mesh): 3 s on 4 vCPUs (AMD EPYC).", "r²SCAN relaxation, 2 runs (4 atoms): 6 s (9×9×9 k-mesh, 5 steps) and 10 s (16×16×16 k-mesh, 4 steps) on 4 vCPUs (AMD EPYC).", "r²SCAN DFPT electron–phonon coupling with its ground state, Boltzmann resistivity and Eliashberg equations, stopped early after an imaginary phonon (4 atoms, 9×9×9 k-mesh, 3×3×3 q-mesh): 41 s on 16 vCPUs (AMD EPYC).", "Together these used 12 vCPU-minutes."]}}